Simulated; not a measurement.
{"formula": "W3Mn", "space_group": "Pm-3n", "property": "Bader charges", "method": {"name": "r²SCAN, with Bader's analysis of the density", "program": "our DFT code", "known_error": "In our tests on over 100 crystals, our DFT code's and VASP's mean charges of an element differed by 0.01 e in the median, and by about 0.3 e at most, in perchlorates, where our DFT code's match a calculation with all the electrons."}, "notes": ["A Bader charge is not an oxidation state: in a salt it's usually smaller, and in an alloy it also counts how the atoms share the space.", "Our own script averages the atoms' charges, and gives any maximum of the density on a bond between two like atoms of a non-metal or metalloid to those atoms.", "Electrons between the atoms, as in an electride, count as an atom's unless the density has a maximum there.", "The values leave out spin–orbit coupling.", "The remaining notes are on the crystal's structure and ground state.", "r²SCAN can give a metal moments that are too large, or that the real one lacks, and can choose the wrong order."], "values": {"mean_charges_e": {"W": -0.05, "Mn": 0.15}, "mean_basin_volumes_Å3": {"W": 16.4, "Mn": 11.4}}, "structure": {"cell": {"a": 4.949}, "sites": [["W", "6c", 0.25, 0, 0.5], ["Mn", "2a", 0, 0, 0]], "relaxed_in": "r²SCAN", "starting_structure": "a calculated one from the Alexandria database"}, "ground_state": {"method": "r²SCAN", "program": "our DFT code", "energy_above_hull_meV_per_atom": 139, "magnetic_order": "antiferromagnetic"}, "run_times": {"this_property": ["Our DFT code, r²SCAN single point with Bader charges (16 atoms, 432 k-points, spin-polarised): 31 s on 16 vCPUs (Intel Xeon)."]}}